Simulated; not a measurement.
{"formula": "RhF3", "space_group": "C2/c", "property": "spin–orbit splittings at the band edges", "method": {"name": "r²SCAN with spin–orbit coupling", "program": "dft", "known_error": "In our tests on 11 semiconductors with no atom heavier than tellurium, r²SCAN's split-off energies were typically 5% under the measured ones (in Carrier and Wei, arXiv:cond-mat/0403409), while its gaps are usually too narrow, and its spin splittings have had only one test against measurement (Sakano et al., arXiv:1205.3005)."}, "notes": ["The bands, and so the gap, were made self-consistent with spin–orbit coupling, with no atom moved.", "The crystal has an inversion, which with time reversal keeps every level twofold, so no band's spins are split.", "Coordinates of k are in the reciprocal axes of the conventional cell."], "caution": "The crystal's structure or ground state is in some doubt; see the notes after the results.", "values": {"r²SCAN_gap_without_the_coupling_eV": 0.61, "r²SCAN_gap_with_the_coupling_eV": 0.59, "valence_top_at": "zone-boundary point k = (1, 0, 0)", "conduction_bottom_at": "Γ", "valence_spin_splitting_meV": 0, "valence_spin_splitting_coefficient_α_eV_Å": 0, "conduction_spin_splitting_meV": 0, "conduction_spin_splitting_coefficient_α_eV_Å": 0}, "structure": {"cell": {"a": 16.143, "b": 5.112, "c": 5.355, "beta": 105.53}, "sites": [["Rh", "8f", 0.1219, 0.2452, 0.8732], ["F", "4c", 0.25, 0.25, 0], ["F", "4e", 0, 0.8554, 0.25], ["F", "8f", 0.0973, 0.4189, 0.1781], ["F", "8f", 0.1429, 0.0905, 0.5598]], "relaxed_in": "r²SCAN", "starting_structure": "a guess, made by putting other elements into another crystal's structure, and relaxing or resizing it with learned potentials"}, "ground_state": {"method": "r²SCAN", "program": "dft", "energy_above_hull_meV_per_atom": 100, "magnetic_order": "none"}, "notes_on_the_results": {"notes": ["Without the coupling, neither edge is a threefold level that lies clear of the other bands, so no split-off energy is given.", "The remaining notes are on the crystal's structure and ground state.", "The crystal lies 100 meV per atom above another structure of this formula, a measured one (COD 2310599) in space group R-3c.", "In our tests on compounds of Rh, Ir, Pd, Pt or Au with oxygen or a halogen, so narrow a gap in r²SCAN was typically 45 to 65% narrower than HSE06's, which may itself be too wide."]}, "run_times": {"this_property": ["r²SCAN+SOC single point with band energies (16 atoms, 72 k-points, with a search for the band edges over many further k-points): 17 s on 16 vCPUs (Intel Xeon)."]}}